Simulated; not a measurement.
{"formula": "CoTeO4", "space_group": "P2_1/c", "property": "band gap and magnetic moments under pressure", "method": {"name": "r²SCAN+U (U = 2.3 eV on Co), from cells of slightly less and more volume with the shape and atoms relaxed, at 0 K", "program": "dft", "known_error": "In our tests of r²SCAN on nine mostly stiff crystals without moments, the gap's dE/d ln V was on average 1.0 eV from the measured one and its dE/dP 7 meV per GPa, though a soft crystal's error per GPa can be many times that, and those tests say nothing of a magnet's slopes."}, "notes": ["The slopes leave out spin–orbit coupling, which can change them.", "The remaining notes are on the crystal's structure and ground state.", "In our tests on oxides, the gap in r²SCAN with a U missed measured ones by 0.5 eV on average, and was about as often too wide as too narrow.", "r²SCAN+U can choose the wrong magnetic order, or give one to a crystal that really has none."], "structure": {"cell": {"a": 5.584, "b": 4.679, "c": 5.568, "beta": 112.35}, "sites": [["Co", "2a", 0, 0, 0], ["Te", "2d", 0.5, 0, 0.5], ["O", "4e", 0.1768, 0.1795, 0.3658], ["O", "4e", 0.3547, 0.7219, 0.6756]], "relaxed_in": "r²SCAN+U (U = 2.3 eV on Co)", "starting_structure": "a calculated one from the Materials Project"}, "values": {"gap_slope_with_pressure_meV_per_GPa": 9.4, "gap_slope_with_log_volume_eV": -1.45, "least_direct_gap_slope_with_log_volume_eV": -1.72, "log_moment_slope_with_log_volume": 0.05, "hydrostatic_bulk_modulus_GPa": 155}, "ground_state": {"method": "r²SCAN+U", "program": "dft", "energy_above_hull_meV_per_atom": 0, "band_gap_eV": 1.25, "band_gap_with_spin_orbit_eV": 1.25, "magnetic_order": "antiferromagnetic"}, "notes_on_the_results": {"notes": ["With 2% less and more volume (steps of 0.02 in ln V), and the shape and atoms relaxed, in the same magnetic order, the pressure changes by +3.24 and −2.95 GPa, which is a bulk modulus of 155 GPa. Each 1% of volume changes a by 0.40%, b by 0.45% and c by 0.22%, and the angles too.", "The r²SCAN+U gap changes by +31 meV when squeezed and by −27 meV when stretched, so dE/d ln V is −1.45 eV and dE/dP is 9.4 meV per GPa.", "The least direct gap changes by +38 meV when squeezed and by −31 meV when stretched, so its dE/d ln V is −1.72 eV and its dE/dP is 11.2 meV per GPa.", "The integral of the spin density's size, which is 0.49 μB per atom, changes by −0.11% when squeezed and by +0.11% when stretched, so d ln m/d ln V is 0.05."]}, "run_times": {"this_property": ["r²SCAN+U relaxation in a fixed cell, 9 runs (24 atoms, 144 k-points, spin-polarised): from 29 s (2 steps) to 49 s (4 steps) on 16 vCPUs (AMD EPYC), summing to 6.0 min.", "r²SCAN+U single point with band energies, 3 runs (24 atoms, 144 k-points, spin-polarised): from 24 s (bands at 41 k-points) to 30 s (bands at 60 k-points) on 16 vCPUs (AMD EPYC), summing to 79 s.", "Together these used 1.9 vCPU-hours."]}}